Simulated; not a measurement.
{"material": "amorphous SiO₂/largely crystalline HfO₂ with an oxide layer of 75% Mg and 25% Zr", "family": "dipole layers between amorphous silica and largely crystalline hafnia", "design": {"dopant": "Zr", "codopant": "Mg", "share": 75}, "added_cations_1e14_per_cm2": {"Mg": 5.44, "Zr": 1.81}, "method": "Learned potentials made this structure. NEP89 quenched the two films, and PET-MAD relaxed them, and then, with every mass set to 25 u, melted the middle of the stack at 5000 K, held it at 3200 K for 4.5 ps, cooled it to 1400 K in 9 ps and then to 100 K, and relaxed it. r²SCAN at 500 eV (PAW, Γ point, dipole correction) then relaxed it for up to 12 steps, towards 0.12 eV/Å. Atoms tagged 0 stayed where the potentials put them, and those tagged 2 moved as one body. The undoped stacks' and crystalline oxides' values were calculated beforehand in the DFT code, with the same PAW files. A threshold shift is the vacuum step of a blank, which is the same stack with a layer of HfO₂, less this stack's.", "check_against_measurements": "This method missed its check: for six elements, differences between mean shifts were 0.32 V off, where 0.25 was allowed and predicting no change gives 0.44. That supports a large change's direction, and not its size. The other quantities are unchecked. No measured shift was compared for Zr.", "limits": "There is no silicon channel, gate metal or fixed charge, and the layer was put at the interface by hand. The potentials have no explicit long-range electrostatics. PET-MAD's energies favour large dipoles more than r²SCAN's do, so it probably exaggerates differences between layers. The slab's free faces can set its gap. The melt's height is fixed by an assumed volume for each oxide, which the added thickness mostly repeats.", "note": "This is one small glass. Its step scatters from glass to glass by 0.6 to 1.2 V, depending on the layer, so only the mean of many is a prediction. A state's shares are as the DFT code divides it among the atoms, and another division would give other shares.", "zero_of_the_shifts": "The blank only adds HfO₂ to HfO₂, which should shift nothing, yet its vacuum step lies 0.26 ± 0.05 V from that of the stack with no layer, for an unknown cause. So the zero of these shifts is unsure by about that much, and those from the blank were mostly more negative than the measured ones. This layer's mean shift is negative from the blank and positive from the stack with no layer, so the calculation doesn't show which way it moves a threshold.", "threshold_shift_of_all_cells_V": {"mean": -0.155, "standard_error": 0.074, "cells": 128, "mean_from_the_stack_with_no_layer": 0.11}, "r2SCAN": {"vacuum_step_hafnia_less_silica_eV": -1.95, "slab_gap_eV": 3.736, "highest_filled_state_shares": {"O": 0.95, "Si": 0.04, "Hf": 0.0, "Mg": 0.01, "Zr": 0.0}, "lowest_empty_state_shares": {"O": 0.43, "Si": 0.0, "Hf": 0.5, "Mg": 0.03, "Zr": 0.04}, "threshold_shift_V": 0.934, "largest_force_left_eV_per_angstrom": 0.087, "dopants": {"Mg": {"effective_coordination_number": 3.96, "oxygen_bond_angstrom": 2.003, "share_of_its_oxygens_on_Si": 0.45, "share_of_its_oxygens_on_Hf": 0.55}, "Zr": {"effective_coordination_number": 5.47, "oxygen_bond_angstrom": 2.096, "share_of_its_oxygens_on_Si": 0.55, "share_of_its_oxygens_on_Hf": 0.64}}, "Si_O_Si_bridges": 41, "oxygens_on_one_Si": 14, "O_O_bonds": 0}, "structure_from_the_learned_potentials": {"cell_angstrom": [10.5, 10.5, 28.0], "elements": "O Si O O O Si Si Si Si O O Si O O O O Si O O O O O O Si O Si O O O O O Si O O O O Si O O Si O O Si O Si Si O O O Si Si Si Si O Si Si O Si O O O Si Si O O O O O O O O O O Hf O O O Hf Hf Hf O O O Hf O O O O Hf Hf Hf Hf O Hf Hf O O O O O Hf Hf O O O Hf Hf Hf O O O O O O O Hf O O O O O O O Hf O O Hf Hf Hf O O Hf O O O O Hf O O O O O O Hf Mg O Mg Mg Mg O Zr O O O O O O Mg Mg O O Zr", "tags": "100111011111110000011000110101110111101010111000010100011101000001110001222211122121211111112122112221212221222211121112211212122111221122112212111111111111111111", "positions_angstrom": [[4.656, 10.283, 12.012], [4.524, 10.298, 5.675], [1.972, 4.996, 6.221], [3.061, 10.271, 9.633], [1.749, 5.318, 10.395], [2.963, 3.29, 12.476], [3.104, 3.962, 6.791], [9.918, 10.072, 13.63], [5.704, 9.432, 11.133], [0.94, 8.698, 9.893], [7.733, 6.956, 15.454], [2.239, 9.232, 10.589], [1.561, 3.889, 12.982], [7.386, 3.934, 10.598], [4.598, 0.019, 7.313], [3.506, 0.895, 5.012], [0.924, 6.164, 6.686], [7.426, 4.479, 6.068], [9.435, 8.549, 8.385], [7.682, 6.423, 12.912], [7.183, 9.947, 11.43], [1.912, 10.171, 6.617], [0.801, 6.593, 8.255], [9.848, 1.529, 6.019], [0.548, 8.971, 14.238], [5.662, 3.617, 14.151], [3.828, 8.836, 5.451], [9.244, 4.232, 12.527], [4.62, 3.964, 6.124], [8.446, 1.796, 11.758], [4.357, 5.776, 10.462], [10.457, 7.564, 9.258], [3.237, 8.404, 7.969], [6.774, 3.284, 13.056], [4.101, 3.903, 13.584], [3.197, 8.014, 11.092], [3.254, 0.169, 12.733], [7.57, 10.186, 7.268], [7.097, 6.337, 9.525], [2.565, 8.672, 6.495], [9.67, 9.975, 12.018], [9.697, 3.078, 6.426], [7.999, 3.353, 11.951], [5.744, 7.849, 11.639], [4.307, 6.947, 11.54], [2.15, 1.126, 5.895], [9.974, 0.565, 7.332], [9.91, 5.659, 6.302], [6.497, 2.114, 6.655], [3.139, 4.768, 9.908], [7.138, 0.727, 6.085], [8.549, 0.298, 11.181], [8.919, 4.444, 6.774], [8.658, 4.427, 8.392], [4.135, 9.626, 8.598], [7.284, 4.813, 9.207], [5.429, 9.355, 9.541], [0.711, 7.382, 14.591], [6.092, 4.233, 8.27], [1.98, 10.078, 11.942], [2.488, 2.455, 6.791], [8.942, 10.105, 8.15], [6.124, 3.7, 6.727], [1.508, 7.546, 6.012], [8.492, 1.073, 5.24], [3.419, 3.456, 10.926], [8.804, 0.306, 9.606], [9.786, 6.785, 10.501], [3.309, 4.565, 8.256], [6.03, 0.002, 5.139], [0.724, 1.404, 5.162], [3.101, 1.734, 12.844], [3.626, 2.77, 21.17], [5.376, 3.887, 21.452], [0.129, 5.297, 20.97], [5.369, 5.258, 22.92], [9.455, 3.979, 15.292], [7.18, 0.062, 18.806], [7.304, 5.493, 18.839], [7.129, 1.304, 22.561], [7.127, 0.048, 20.979], [8.86, 4.102, 19.323], [1.875, 0.008, 22.933], [5.453, 3.177, 17.366], [7.124, 8.021, 21.162], [7.703, 9.692, 17.019], [1.908, 9.304, 19.375], [10.474, 9.091, 17.336], [8.68, 7.867, 17.099], [3.483, 0.067, 18.74], [3.711, 5.648, 15.062], [2.096, 2.845, 17.489], [3.614, 5.298, 20.97], [8.8, 2.946, 17.233], [8.88, 3.886, 21.454], [8.873, 5.261, 22.921], [9.169, 1.29, 18.444], [5.37, 4.51, 19.034], [8.882, 0.008, 22.931], [5.377, 0.009, 22.934], [5.374, 9.139, 21.462], [0.292, 5.195, 18.884], [3.623, 0.046, 20.977], [3.166, 10.113, 14.263], [0.129, 2.771, 21.172], [3.62, 6.549, 22.555], [1.877, 3.888, 21.458], [0.014, 10.414, 18.855], [0.128, 0.049, 20.974], [0.122, 8.023, 21.165], [5.38, 2.451, 22.981], [1.869, 7.701, 22.985], [5.638, 2.542, 15.355], [10.158, 6.928, 15.745], [5.33, 9.767, 19.25], [3.628, 1.302, 22.561], [6.978, 7.231, 18.092], [7.248, 4.296, 17.184], [1.851, 6.37, 18.386], [1.879, 2.451, 22.988], [5.374, 7.699, 22.983], [0.186, 6.435, 13.376], [3.95, 1.977, 18.084], [7.121, 6.552, 22.55], [5.927, 9.164, 14.35], [7.119, 5.297, 20.966], [7.108, 0.232, 15.433], [8.874, 9.139, 21.458], [0.128, 1.3, 22.561], [1.713, 2.171, 15.715], [8.777, 9.329, 19.382], [4.307, 9.182, 15.641], [7.13, 2.772, 21.167], [8.87, 7.701, 22.982], [8.295, 1.699, 15.806], [1.999, 3.969, 19.343], [1.872, 9.139, 21.458], [3.622, 8.022, 21.171], [1.599, 1.152, 18.445], [0.22, 3.712, 17.507], [1.873, 5.259, 22.932], [8.878, 2.452, 22.988], [6.728, 1.902, 18.165], [0.122, 6.553, 22.555], [1.639, 8.134, 17.746], [2.195, 7.018, 15.115], [0.374, 2.861, 14.308], [1.548, 0.268, 15.298], [7.934, 6.959, 11.053], [5.336, 0.03, 16.534], [6.271, 7.189, 14.079], [0.147, 0.927, 14.045], [9.324, 6.45, 18.374], [3.592, 4.406, 16.727], [5.804, 5.114, 14.791], [4.262, 6.568, 13.134], [4.742, 7.192, 15.763], [0.349, 5.323, 11.662], [3.458, 5.32, 18.967], [2.853, 9.544, 17.007], [8.512, 9.774, 14.345], [9.015, 5.627, 14.369]]}, "structure_after_r2SCAN": {"cell_angstrom": [10.5, 10.5, 28.0], "elements": "O Si O O O Si Si Si Si O O Si O O O O Si O O O O O O Si O Si O O O O O Si O O O O Si O O Si O O Si O Si Si O O O Si Si Si Si O Si Si O Si O O O Si Si O O O O O O O O O O Hf O O O Hf Hf Hf O O O Hf O O O O Hf Hf Hf Hf O Hf Hf O O O O O Hf Hf O O O Hf Hf Hf O O O O O O O Hf O O O O O O O Hf O O Hf Hf Hf O O Hf O O O O Hf O O O O O O Hf Mg O Mg Mg Mg O Zr O O O O O O Mg Mg O O Zr", "tags": "100111011111110000011000110101110111101010111000010100011101000001110001222211122121211111112122112221212221222211121112211212122111221122112212111111111111111111", "positions_angstrom": [[4.671, 10.365, 11.943], [4.524, 10.298, 5.675], [1.972, 4.996, 6.221], [3.055, 10.328, 9.579], [1.809, 5.422, 10.399], [2.957, 3.351, 12.391], [3.104, 3.962, 6.791], [9.972, 10.124, 13.55], [5.716, 9.479, 11.105], [0.936, 8.735, 9.862], [7.738, 7.075, 15.311], [2.231, 9.298, 10.536], [1.529, 3.913, 12.85], [7.362, 3.916, 10.548], [4.598, 0.019, 7.313], [3.506, 0.895, 5.012], [0.924, 6.164, 6.686], [7.426, 4.479, 6.068], [9.435, 8.549, 8.385], [7.668, 6.463, 12.81], [7.202, 9.96, 11.414], [1.912, 10.171, 6.617], [0.801, 6.593, 8.255], [9.848, 1.529, 6.019], [0.585, 9.005, 14.09], [5.628, 3.724, 14.045], [3.828, 8.836, 5.451], [9.224, 4.264, 12.461], [4.62, 3.964, 6.124], [8.429, 1.814, 11.761], [4.397, 5.833, 10.4], [10.472, 7.58, 9.244], [3.237, 8.404, 7.969], [6.742, 3.326, 12.982], [4.072, 4.012, 13.487], [3.208, 8.091, 11.018], [3.263, 0.244, 12.654], [7.57, 10.186, 7.268], [7.099, 6.35, 9.495], [2.565, 8.672, 6.495], [9.707, 10.027, 11.944], [9.697, 3.078, 6.426], [7.985, 3.378, 11.905], [5.736, 7.899, 11.608], [4.296, 7.008, 11.466], [2.15, 1.126, 5.895], [9.974, 0.565, 7.332], [9.91, 5.659, 6.302], [6.497, 2.114, 6.655], [3.167, 4.83, 9.877], [7.138, 0.727, 6.085], [8.553, 0.332, 11.152], [8.919, 4.444, 6.774], [8.658, 4.427, 8.392], [4.135, 9.626, 8.598], [7.282, 4.826, 9.187], [5.438, 9.372, 9.522], [0.713, 7.432, 14.464], [6.092, 4.233, 8.27], [1.981, 10.161, 11.874], [2.488, 2.455, 6.791], [8.942, 10.105, 8.15], [6.124, 3.7, 6.727], [1.508, 7.546, 6.012], [8.492, 1.073, 5.24], [3.441, 3.503, 10.854], [8.78, 0.342, 9.579], [9.803, 6.798, 10.48], [3.309, 4.565, 8.256], [6.03, 0.002, 5.139], [0.724, 1.404, 5.162], [3.146, 1.809, 12.772], [3.668, 3.004, 20.97], [5.418, 4.121, 21.251], [0.171, 5.531, 20.769], [5.411, 5.492, 22.72], [9.488, 4.071, 15.176], [7.21, 0.236, 18.614], [7.345, 5.691, 18.642], [7.17, 1.538, 22.361], [7.168, 0.281, 20.779], [8.9, 4.299, 19.128], [1.917, 0.241, 22.733], [5.492, 3.346, 17.239], [7.165, 8.255, 20.962], [7.752, 9.869, 16.85], [1.94, 9.484, 19.184], [10.526, 9.294, 17.108], [8.701, 8.05, 16.912], [3.525, 0.254, 18.56], [3.709, 5.773, 14.951], [2.133, 3.024, 17.328], [3.656, 5.532, 20.77], [8.823, 3.115, 17.053], [8.921, 4.119, 21.254], [8.914, 5.494, 22.721], [9.224, 1.461, 18.224], [5.415, 4.687, 18.888], [8.923, 0.242, 22.731], [5.418, 0.242, 22.734], [5.415, 9.372, 21.261], [0.321, 5.385, 18.681], [3.665, 0.28, 20.777], [3.181, 10.186, 14.174], [0.17, 3.004, 20.972], [3.661, 6.783, 22.355], [1.918, 4.122, 21.258], [0.056, 10.594, 18.657], [0.17, 0.282, 20.773], [0.164, 8.256, 20.965], [5.422, 2.684, 22.78], [1.91, 7.935, 22.784], [5.595, 2.671, 15.259], [10.152, 7.019, 15.619], [5.365, 9.934, 19.078], [3.669, 1.535, 22.361], [7.0, 7.43, 17.902], [7.276, 4.48, 17.0], [1.876, 6.557, 18.186], [1.921, 2.684, 22.788], [5.416, 7.932, 22.783], [0.189, 6.458, 13.277], [3.993, 2.148, 17.945], [7.163, 6.785, 22.35], [5.945, 9.27, 14.213], [7.161, 5.53, 20.765], [7.134, 0.365, 15.255], [8.916, 9.372, 21.257], [0.17, 1.533, 22.361], [1.756, 2.306, 15.575], [8.826, 9.521, 19.187], [4.369, 9.303, 15.531], [7.172, 3.006, 20.967], [8.911, 7.934, 22.782], [8.268, 1.859, 15.636], [2.034, 4.173, 19.162], [1.914, 9.372, 21.258], [3.663, 8.255, 20.971], [1.646, 1.331, 18.279], [0.262, 3.889, 17.337], [1.915, 5.492, 22.731], [8.919, 2.685, 22.788], [6.782, 2.094, 18.036], [0.164, 6.786, 22.354], [1.669, 8.317, 17.56], [2.185, 7.084, 15.013], [0.374, 2.914, 14.183], [1.597, 0.362, 15.277], [7.958, 7.021, 10.978], [5.393, 0.174, 16.401], [6.272, 7.286, 13.953], [0.197, 0.97, 13.991], [9.342, 6.654, 18.218], [3.621, 4.563, 16.636], [5.803, 5.223, 14.66], [4.223, 6.646, 13.052], [4.751, 7.309, 15.638], [0.351, 5.33, 11.59], [3.493, 5.511, 18.759], [2.871, 9.733, 16.829], [8.562, 9.831, 14.263], [8.998, 5.704, 14.258]]}, "run_times": ["melt and quench of 2 cells with the learned potential PET-MAD, 64 runs (162 atoms): 2,016 to 4,498 s each on 4 vCPUs (AMD EPYC, Intel Xeon).", "r²SCAN relaxation, 128 runs (162 atoms): 100 to 1,011 s each on 16 vCPUs (AMD EPYC, Intel Xeon).", "HSE06 single point, 4 runs (162 atoms): 415 to 846 s each on 16 vCPUs (AMD EPYC, Intel Xeon)."]}